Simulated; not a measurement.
{"formula": "TaMnRuIr", "space_group": "F-43m", "property": "Mössbauer parameters", "of": {"nucleus": "193Ir"}, "method": {"name": "r²SCAN", "program": "dft", "known_error": "In our tests its isomer shifts missed 7 measured ones by 0.12 mm/s on average, of a range of 2.5, but none was in an alloy."}, "notes": ["The parameters are for atoms at rest. They are calculated with harder PAW data than usual. Velocities are for the γ ray of 73 keV.", "The hyperfine field rests on the calculated magnetic order, leaves out its orbital and dipolar parts, which can be as large, and isn't given as a value. It has hardly been tested at this nucleus, and may be several times off.", "The isomer shift is against Ir metal, from the density at the nucleus by a straight line that is fitted to the measured shifts of 7 sites. So few sites make the known error itself unsure, and five of them are complex ions, which we calculated in salts of our own choice.", "The values leave out spin–orbit coupling.", "The remaining notes are on the crystal's structure and ground state.", "r²SCAN can give a metal moments that are too large, or that the real one lacks, and can choose the wrong order."], "structure": {"cell": {"a": 6.214}, "sites": [["Ta", "4a", 0, 0, 0], ["Mn", "4b", 0.5, 0.5, 0.5], ["Ru", "4c", 0.25, 0.25, 0.25], ["Ir", "4d", 0.75, 0.75, 0.75]], "relaxed_in": "r²SCAN", "starting_structure": "a calculated one from the Alexandria database"}, "values": {"sites": {"Ir": {"isomer_shift_mm_per_s": 0.78, "quadrupole_splitting_mm_per_s": 0, "contact_hyperfine_field_T": null}}}, "ground_state": {"method": "r²SCAN", "program": "dft", "energy_above_hull_meV_per_atom": 0, "magnetic_order": "ferromagnetic"}, "notes_on_the_results": {"notes": ["At Ir the calculation gives a contact hyperfine field of −87.4 T, counted as positive along the crystal's net spin moment.", "By Löwdin's projections, Ir's d orbitals hold 8.00 electrons. These counts move charge from anions to cations, so they compare only between sites with like neighbours, and to about 0.03 electron."]}, "run_times": {"this_property": ["r²SCAN single point with electric field gradients (4 atoms, 26×26×26 k-mesh, spin-polarised, 800 eV cutoff): 2.2 min on 16 vCPUs (AMD EPYC).", "r²SCAN single point with electric field gradients (4 atoms, 19×19×19 k-mesh, spin-polarised, 800 eV cutoff): 2.8 min on 4 vCPUs (AMD EPYC).", "r²SCAN single point (4 atoms, 15×15×15 k-mesh, spin-polarised): 46 s on 4 vCPUs (AMD EPYC).", "Together these used 50 vCPU-minutes."]}}